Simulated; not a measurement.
{"step": "SiH3SiH2SiH2* → SiH2SiH2* + SiH3*", "face": "ZrSi₂(021)", "about": "Part of a network of reactions for the thermal atomic layer deposition of ZrSi2 on itself. The slab was cut from the crystal at rev-vdW-DF2's lattice (a = 3.698, b = 14.789, c = 3.674 Å), and is 8.9 Å thick, with its lowest 56% of atoms held and Si outermost. In rev-vdW-DF2 it had the lowest surface energy, by only 2.8%, of 36 endings of 9 low-index faces that aren't polar, each in its smallest cell, at chemical potentials midway between those of the film's equilibria with its two neighbouring solids. In rev-vdW-DF2's tests of this slab with Cl, CO and an adatom, a finer k-mesh than the energies' moved an energy of adsorption by up to 0.02 eV (1.3%), a wider cell (where the site was the same) by 0.03 eV (2.3%), and more held layers by 0.10 eV (7.1%), where the percentages are of those energies' mean size. By rev-vdW-DF2's static energies this ending would take up more Si even at the film's Si-poor limit, so a lone fragment here binds to a face that would probably be partly covered.", "method": "Plane-wave PAW DFT in our DFT code. rev-vdW-DF2 made the structures and vibrations, from starts that learned potentials proposed, and r²SCAN+rVV10, optB88-vdW and RPBE are single points on those structures. optB88-vdW is close kin to rev-vdW-DF2, so their agreement shows little, and RPBE has no dispersion, so it binds large fragments too weakly. A star marks what is adsorbed. Each fragment is alone in its cell on a clean face, where a film that grows is crowded and rough. Energies are electronic, with no zero-point energy unless they say so. The slab is Zr18Si36, with its lowest 30 atoms held, in a cell of 0.92 nm² by 27.5 Å, with a dipole correction. Its k-mesh is 2×2 shifted for structures and 3×3 for energies, which are extrapolated from a Gaussian smearing of 0.2 eV. Each energy had a search for lower electronic states. rev-vdW-DF2's also tested for a magnet, and the other methods have spin only where it found one. Wavenumbers are with the slab held still, so by the reduced mass the stretch of a bond to one of its atoms is too low, by up to about half where that atom is much the lighter. Reactants and products are each at their lowest found, and apart, from runs that aren't among those timed here. Atoms count as bonded within 1.22 times the sum of their covalent radii plus 0.1 Å, and hollows of different stacking aren't told apart.", "search": "The learned potential PET-MAD began 18 scans and 40 guesses with the bonds half made, and refined the lowest, which it also tried at 24 other places. Another learned potential climbed from 32 copies of the lowest tops. DFT tried 3 of the lowest paths, and a lower one may exist. Moves between sites and conformers are taken to be faster than the step. One calculator jumped between all these structures, which is the likely cause of any warning on its trajectory's energy.", "known_errors": ["Against 15 barriers of small molecules on Ru, Rh, Ir and NiAl, derived from measurements (three are those of functionals that match molecular beams, one of them RPBE), the mean absolute error was 0.41 eV (46% of the mean size) in rev-vdW-DF2, 0.50 (55%) in r²SCAN+rVV10, 0.35 (39%) in optB88-vdW and 0.16 (18%) in RPBE. On average rev-vdW-DF2 put the 7 from the gas 0.56 eV (77%) too low, the 5 splittings on the surface 0.29 eV (31%) too low and the 3 recombinations 0.28 eV (22%) too high. In rev-vdW-DF2, 29 differences between them of over 0.2 eV (0.87 on average) were 58% off, and 86% had the right sign. So rev-vdW-DF2 missed our pass mark (0.2 eV and 25%, with differences under 50% off and 85% right in sign). RPBE met it. Trends between faces are barely tested. No measured case had a halogen, a precursor or a large ligand, or was on Mo or a silicide.", "A random 162 steps were searched again on PET-MAD alone, about three times as hard and from another seed. In rev-vdW-DF2 its top was over 0.1 eV lower (about 14% of a typical barrier) in 24, and that much higher in 11. Only 10 of the lower ones were converged saddles that lead to the products, and those were at most 0.5 eV lower.", "As a test of the program alone, VASP made r²SCAN+rVV10 single points on the same structures for 1099 steps of smaller fragments without spin. Its barriers differed from our DFT code's by a mean 0.004 eV (0.6% of their mean size), and by at most 0.03."], "outcome": "The top is a saddle that was converged on DFT's forces, with a negative curvature along its mode. DFT relaxations from its two sides gave the structures before and after it. Those could stop at 0.05 eV/Å, so either may be a shelf and no true minimum.", "top_above_the_reactants_eV": {"rev-vdW-DF2": 0.47, "r²SCAN+rVV10": 0.53, "optB88-vdW": 0.61, "RPBE": 0.47, "range": "0.14 eV, 27% of their mean size (0.14 eV without RPBE)"}, "reaction_energy_eV": {"rev-vdW-DF2": -1.63, "r²SCAN+rVV10": -1.81, "optB88-vdW": -1.49, "RPBE": -1.46, "range": "0.35 eV, 22% of their mean size (0.32 eV without RPBE)", "signs": "agree"}, "rates": {"about": "By transition-state theory, at kT/h over the highest in free energy of the top and the two sides, with no tunnelling, diffusion or count of equivalent paths. Where two fragments meet, a constant is per site, and is to be multiplied by both coverages. The adsorbate's atoms vibrate harmonically on a rigid slab, with imaginary modes and those under 50 cm⁻¹ raised to that, which understates the entropy of what is loosely bound.", "°C": [200, 300, 400], "forward": {"rev-vdW-DF2_zero_point_change_to_the_top_eV": -0.06, "rev-vdW-DF2_prefactor_over_the_top_at_300_°C_per_s": "4.6e+12", "log10_rate_constant_per_s": {"rev-vdW-DF2": [8.2, 9.0, 9.6], "r²SCAN+rVV10": [7.6, 8.5, 9.1], "optB88-vdW": [6.7, 7.8, 8.5], "RPBE": [8.2, 9.0, 9.6], "range": [1.5, 1.2, 1.1], "range_without_RPBE": [1.5, 1.2, 1.1]}}, "backward": {"rev-vdW-DF2_zero_point_change_to_the_top_eV": -0.05, "rev-vdW-DF2_prefactor_over_the_top_at_300_°C_per_s": "3.7e+13", "log10_rate_constant_per_s": {"rev-vdW-DF2": [-8.3, -4.5, -1.7], "r²SCAN+rVV10": [-10.9, -6.6, -3.5], "optB88-vdW": [-8.4, -4.5, -1.7], "RPBE": [-6.5, -2.9, -0.4], "range": [4.4, 3.7, 3.1], "range_without_RPBE": [2.6, 2.1, 1.8]}}}, "in_rev-vdW-DF2": {"apart": {"SiH3SiH2SiH2*": "Si to 1 Si and 1 Zr; H to 1 Zr (×2); Si to 1 Zr", "SiH2SiH2*": "Si to 1 Si and 1 Zr (×2); H to 1 Zr (×2)", "SiH3*": "Si to 1 Si and 1 Zr; H to 1 Zr"}, "along_the_path": {"before": {"eV_against_the_top_on_the_structures_mesh": -0.34, "parting_Si4–Si7_Å": 2.38, "bonded": "Si to 1 Si and 1 Zr; H to 1 Zr (×2); Si to 1 Zr"}, "top": {"eV_against_the_top_on_the_structures_mesh": 0.0, "parting_Si4–Si7_Å": 2.71, "bonded": "Si to 1 Si and 1 Zr (×2); H to 1 Zr (×2); Si to 1 Si"}, "after": {"eV_against_the_top_on_the_structures_mesh": -1.28, "parting_Si4–Si7_Å": 4.5, "bonded": "Si to 1 Si and 1 Zr (×2); H to 1 Zr (×2); Si to 1 Si"}}, "at_the_top": {"bonds_to_the_slab_Å": {"Si1–Si(s)": [2.34], "Si1–Zr(s)": [2.9], "H3–Zr(s)": [2.12], "Si4–Si(s)": [2.65], "Si4–Zr(s)": [2.84], "H6–Zr(s)": [2.05], "Si7–Si(s)": [2.79]}, "own_bonds_Å": {"Si1–H2": 1.5, "Si1–H3": 1.57, "Si1–Si4": 2.36, "Si4–H5": 1.5, "Si4–H6": 1.6, "Si4–Si7": 2.71, "Si7–H8": 1.51, "Si7–H9": 1.5, "Si7–H10": 1.5}, "bader_charge_e": -0.34, "bader_charges_e": {"Si1": 1.14, "Si4": 1.13, "Si7": 1.79}, "work_function_eV": {"clean": 4.95, "with_it": 4.96}, "d_band_centre_of_the_bonded_atoms_when_clean_eV": 1.31, "largest_move_of_a_slab_atom_Å": 0.17, "wavenumbers_cm-1": "231i 71 77 130 138 166 190 206 290 378 388 416 440 507 568 596 639 709 810 889 926 1122 1143 1428 1700 2058 2088 2104 2113 2115", "structure_Å": "Si1 0.00 0.00 1.32; H2 -0.11 -0.71 2.63; H3 -1.51 0.29 1.01; Si4 0.86 2.20 1.42; H5 1.81 2.52 2.54; H6 0.49 3.66 0.89; Si7 -1.41 2.73 2.80; H8 -0.65 2.29 4.02; H9 -1.63 4.21 2.97; H10 -2.72 2.01 2.92; Zr(s) -1.56 0.32 -1.10; Si(s) 0.78 -1.23 -0.51; Zr(s) 0.51 3.37 -1.14; Si(s) 2.73 1.83 -0.42; Si(s) -1.96 2.82 0.06"}}, "run_times": ["a search for a fragment's poses with the learned potential PET-MAD (64 atoms): 329 s on 16 vCPUs (Intel Xeon).", "a search for a step's saddles with the learned potential PET-MAD (64 atoms): 1,245 s on 16 vCPUs (AMD EPYC).", "rev-vdW-DF2 search for a saddle and its ends in our DFT code, with the learned potential PET-MAD choosing the steps, 2 runs (64 atoms): 325 to 514 s each on 16 vCPUs (AMD EPYC).", "rev-vdW-DF2 relaxation of a slab in our DFT code (54 atoms): 18 s on 16 vCPUs (AMD EPYC).", "rev-vdW-DF2 single point on a slab in our DFT code, with a search for lower electronic states, 3 runs (54 to 64 atoms): 10 to 330 s each on 16 vCPUs (AMD EPYC, Intel Xeon).", "r²SCAN+rVV10 single point on a slab in our DFT code, with a search for lower electronic states, 2 runs (54 to 64 atoms): 74 to 227 s each on 16 vCPUs (AMD EPYC, Intel Xeon).", "optB88-vdW single point on a slab in our DFT code, with a search for lower electronic states, 2 runs (54 to 64 atoms): 59 to 75 s each on 16 vCPUs (AMD EPYC, Intel Xeon).", "RPBE single point on a slab in our DFT code, with a search for lower electronic states, 2 runs (54 to 64 atoms): 20 to 42 s each on 16 vCPUs (AMD EPYC, Intel Xeon).", "searches for saddles and their ends with a learned potential, and not DFT (64 atoms): 6 s on one shared H100.", "rev-vdW-DF2 force constants of an adsorbate by finite differences in our DFT code, 2 runs (64 atoms): 248 to 260 s each on 16 vCPUs (AMD EPYC)."]}